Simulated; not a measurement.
{"formula": "MnNb2O6", "space_group": "Pbcn", "property": "the electronic and static permittivities, Born charges and optical vibrations at Γ", "method": {"name": "the dielectric response, starting from the crystal as relaxed in RPBE", "program": "our DFT code", "run_in": "RPBE", "as_run": ["Our DFT code calculated the response to a field and the vibrations at Γ by perturbation theory in RPBE, for the relaxed crystal, in its magnetic order."], "by_quantity": ["birefringence: RPBE, of the electrons alone, at long wavelengths; in size", "refractive index: RPBE, of the electrons alone, at long wavelengths"], "in_general": "Perturbation theory gives the electronic permittivity and, except in most magnets, the Born charges. Where it can't take the ground state's functional, another stands in. Harmonic vibrations give the ions' part. Against measurements, r²SCAN's electronic permittivity was typically 5% off (HSE06's 2%), at worst 31% high or 66% low, and the top frequency 3%. Across 120 crystals, r²SCAN's static permittivity was typically 4% off below 20, and 21% above. Our DFT code gives the electrons' response and force constants. A repeat uses VASP. Our own scripts take slopes where runs give only forces or Berry phases, impose symmetry and sum rules, find the modes, and apply Gonze and Lee's formulas."}, "notes": ["Our DFT code calculated the response to a field and the vibrations at Γ by perturbation theory in RPBE, for the relaxed crystal, in its magnetic order."], "values": {"electronic_permittivity": 6.21, "static_permittivity": 31.7, "refractive_index": 2.493, "birefringence": 0.155, "lowest_optical_vibration_at_Γ_in_cm⁻¹": 54, "highest_vibration_at_Γ_without_the_longitudinal_shift_in_cm⁻¹": 794, "highest_vibration_at_Γ_with_the_longitudinal_shift_in_cm⁻¹": 798}, "structure": {"cell": {"a": 14.612, "b": 5.926, "c": 5.136}, "sites": [["Mn", "4c", 0, 0.1769, 0.25], ["Nb", "8d", 0.1621, 0.3195, 0.7611], ["O", "8d", 0.081, 0.123, 0.9079], ["O", "8d", 0.0993, 0.3988, 0.4422], ["O", "8d", 0.2453, 0.3683, 0.0897]], "relaxed_in": "RPBE", "starting_structure": "a measured one from the Crystallography Open Database"}, "notes_on_the_results": {"notes": ["Electronic permittivity ε∞, with the ions held: 6.42 along a, 5.73 along b and 6.49 along c, with a mean of 6.21. Well below the gap and above the vibrations, the mean gives a refractive index of 2.493, and the birefringence is 0.155.", "Born charges in e, as means over directions: Mn +2.95 (principal values +2.67, +2.71 and +3.46), Nb +6.16 (principal values +5.04, +6.23 and +7.21), O1 −2.23 (principal values −4.08, −1.53 and −1.08), O2 −2.57 (principal values −4.31, −2.30 and −1.10), O3 −2.83 (principal values −5.20, −2.39 and −0.92).", "Static permittivity, with the ions free and the cell held: 26.5 along a, 27.4 along b and 41.3 along c, with a mean of 31.7. Of the 25.5 that the ions add to the mean, 8.49 comes from the vibration at 187 cm⁻¹ (kinetic energy 63% O, 20% Mn and 17% Nb), 3.80 from that at 155 cm⁻¹ (61% Mn, 23% O and 16% Nb) and 2.59 from that at 195 cm⁻¹ (92% O). The lowest vibration that adds 0.1 or more is at 97 cm⁻¹ (49% Mn, 33% Nb and 18% O), and adds 0.24. The polar vibrations' mean frequency, weighted by what each adds and taken over inverse squares, is 192 cm⁻¹.", "Optical vibrations at Γ, without the longitudinal shift, run from 54 to 794 cm⁻¹, and number 105. The lowest one's kinetic energy is 69% Nb and 30% O, and the highest one's 84% O and 16% Nb. With the field that a long polar wave brings, the highest frequency in any direction is 798 cm⁻¹."]}, "run_times": {"this_calculation": ["Our DFT code, RPBE DFPT Γ-point phonons, permittivity and Born charges with their ground state (36 atoms, 40 k-points, 160-point k-mesh for the field's response in a reduced basis, spin-polarised): 60 min on 16 vCPUs (AMD EPYC)."]}}